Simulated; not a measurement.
{"formula": "Ag2Zr(SeO3)2F2", "space_group": "Cmce", "property": "point defect", "of": {"defect": "interstitial H"}, "method": {"name": "HSE06 supercell at one k-point, with the atoms held where r²SCAN left them after a search in PBEsol, and corrected for its size", "program": "VASP 6.6.1, with our DFT code for the band gap and the permittivities, and pydefect 0.10.1 for the correction", "known_error": "Hydrogen's levels were 0.09 eV from measured ones on average in eight semiconductors, though in wide gaps it came out deep where a shallow state is also seen."}, "notes": ["Charges from +1 to −1 were calculated, in a supercell of 104 atoms whose images lie 9.7 Å apart. There, at one mean-value k-point, away from Γ, VASP relaxed 14 defect structures with PBEsol, and then, with r²SCAN, the best at each charge that the defect held. A relaxation stops, often at its first step in the second functional, once it is predicted to gain under 4 meV more in the first or 8 meV in the second, and that gain is counted. One that runs out of steps may have up to 50 meV left. The size correction (after Kumagai and Oba) uses a static permittivity of 8.8 to 10.7 by axis.", "Only its likeliest places were calculated, so a lower one may have been missed. Only the nearest neighbours are listed, so longer bonds may be left out.", "The remaining notes are on the crystal's structure and ground state.", "r²SCAN puts Cu's and Ag's filled d levels too high, so such a compound's gap is typically 0.8 to 1.5 eV too narrow, and can close."], "caution": "Some of these results are doubtful; see the notes after them.", "structure": {"cell": {"a": 7.404, "b": 31.432, "c": 6.29}, "sites": [["Ag", "8d", 0.2204, 0, 0], ["Ag", "8e", 0.25, 0.2328, 0.25], ["Zr", "8e", 0.25, 0.1193, 0.25], ["Se", "8f", 0, 0.0756, 0.6623], ["Se", "8f", 0, 0.182, 0.8721], ["O", "8f", 0, 0.0243, 0.7364], ["O", "8f", 0, 0.2353, 0.9161], ["O", "16g", 0.183, 0.0741, 0.491], ["O", "16g", 0.1823, 0.1685, 0.0259], ["F", "8f", 0, 0.0933, 0.1215], ["F", "8f", 0, 0.1453, 0.3869]], "relaxed_in": "r²SCAN", "starting_structure": "a measured one from the Crystallography Open Database"}, "values": {"host_band_gap_eV": 3.75, "stable_charges": [1, -1], "transition_levels": [{"charges": "+1/-1", "above_valence_band_eV": 2.86, "below_conduction_band_eV": 0.9}]}, "ground_state": {"method": "r²SCAN", "program": "our DFT code", "energy_above_hull_meV_per_atom": 0, "magnetic_order": "none"}, "notes_on_the_results": {"notes": ["VASP then ran HSE06 on four of the defect's structures and on the perfect cell, with the atoms held. Those are the states that were stable in r²SCAN or might become so, and the hybrid hasn't tested any other charge. The valence-band top is the perfect cell's highest level, moved by r²SCAN's step from its k-point to the true top, and the gap of 3.8 eV is HSE06's by our DFT code.", "As the Fermi level rises through the gap, the defect's charge goes from +1 to −1. (+1/−1) lies 2.86 eV above the valence-band top and 0.90 eV below the conduction-band bottom. It takes more than one electron at once (negative U), and there the charge 0 lies 0.67 eV higher.", "Counting from the valence-band top, the study from r²SCAN's energies, in the same gap, has (+1/−1) at 2.72 eV.", "At a charge of +1, it has 1 O at 1.00 Å. At a charge of −1, it has 2 Ag at 1.87 Å and 1 Zr at 2.16 Å.", "At a charge of −1 at least one starting structure didn't settle, or rearranged the whole cell, and is left out.", "HSE06 often makes so wide a gap too narrow, by a few tenths of an eV or, in the widest, by over 2 eV, so levels may lie further from one edge or both than is given, and one just inside the true gap may be missed."]}, "run_times": {"this_property": ["Our DFT code, r²SCAN single point (52 atoms, 12 k-points): 22 s on 4 vCPUs (AMD EPYC).", "Our DFT code, HSE06 single point (52 atoms, 12 k-points): 2.9 min on 32 vCPUs (AMD EPYC).", "Our DFT code, r²SCAN single point with band energies (52 atoms, 32 k-points, bands at 4 k-points): 14 s on 16 vCPUs (AMD EPYC).", "Our DFT code, r²SCAN DFPT Γ-point phonons, permittivity and Born charges with their ground state (52 atoms, 32 k-points, further k-points of its own for the field's response): 7.3 min on 16 vCPUs (AMD EPYC).", "pydefect, finite-size charge corrections, 23 runs: 2 to 8 s each on 4 vCPUs (AMD EPYC), summing to 66 s.", "Its runs, timed or not, include those on the perfect crystal, and the semilocal search for the defect's structures."]}}